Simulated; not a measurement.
{"formula": "Ca2Cu4In3", "space_group": "Cmce", "property": "optical response and colour of a metal", "method": {"name": "r²SCAN", "program": "dft", "known_error": "In our tests on 21 metals, its reflectance near 633 nm missed the measured one by 4 percentage points in the median, but by 19 to 28 in copper, TiN and AuAl₂, and in an earlier test by 38 in VN."}, "notes": ["The spectrum is that of independent particles, without local fields or spin–orbit coupling. The free electrons' damping isn't calculated, but taken as 0.1 eV. The transitions between bands are smeared by 0.1 eV, and their lifetimes, which would smooth peaks and dips, are left out.", "A reflectance is a flat surface's at normal incidence, and the colour is that of its mirror reflection in daylight. They and ε are means over polarisations. The film is free-standing and has that mean ε, and the sunlight is AM1.5G. The sphere is far smaller than the wavelength, and a value for a range is a mean over photon energy.", "r²SCAN puts the filled d bands of Cu too high, so any transitions from them begin too low, in a true metal by some tenths of an eV.", "The lowest plasmon is taken as the first energy at which ε₁ rises through zero with an ε₂ under 2, or under 5 if that zero is sharp. The strongest peak of energy loss can lie far higher. Over 8 eV ε₁ often grazes zero, so the plasmon can be many eV wide, and another zero could have counted. Its energy hasn't been tested against measurement."], "caution": "The crystal's structure or ground state is in some doubt; see the notes after the results.", "values": {"unscreened_plasma_energy_of_free_electrons_eV": 4.52, "least_unscreened_plasma_energy_over_polarisations_eV": 4.34, "polarisation_of_plasmon_and_onset": "none, as they are those of the mean ε", "lowest_plasmon_eV": 11.68, "interband_onset_eV": null, "reflectance_percent": {"450 nm": 55, "550 nm": 67, "633 nm": 71, "650 nm": 71}, "permittivity_at_633_nm": {"ε1": -14, "ε2": 13}, "interband_ε2": {"0.5 eV": 98, "0.75 eV": 55, "1 eV": 41, "1.25 eV": 29, "1.5 eV": 23, "2 eV": 12, "3 eV": 7.4, "5 eV": 5.5}, "plasmonic_quality_−ε1/ε2_at_633_nm": 1.0, "colour_CIELAB": {"L*": 86, "a*": -2, "b*": 10, "C*": 10}, "sunlight_absorbed_by_an_opaque_piece_percent": 29, "daylight_through_a_10_nm_film_percent": 33, "width_of_hyperbolic_range_eV": 0.0, "absorption_of_a_small_sphere_in_water_um2_per_um3": {"400 to 700 nm": 25, "700 to 1350 nm": 3.9}, "mean_interband_ε2_from_800_to_2500_nm": 44}, "structure": {"cell": {"a": 5.972, "b": 16.802, "c": 7.055}, "sites": [["Ca", "8f", 0, 0.0986, 0.4039], ["Cu", "8e", 0.25, 0.42, 0.25], ["Cu", "8f", 0, 0.1575, -0.0071], ["In", "4a", 0, 0, 0], ["In", "8e", 0.25, 0.2568, 0.25]], "relaxed_in": "r²SCAN", "starting_structure": "a guess, made by putting other elements into a known structure and scaling its cell"}, "ground_state": {"method": "r²SCAN", "program": "dft", "energy_above_hull_meV_per_atom": 115, "magnetic_order": "none"}, "notes_on_the_results": {"notes": ["The free electrons' plasma energy is 4.52 eV (4.3 along a, 4.7 along b and 4.5 along c). With the transitions between bands, the lowest plasmon lies at 11.68 eV, where the mean ε₁ rises through zero and ε₂, with the free electrons' part, is 0.61.", "The mean ε₂ of the transitions between bands is already over 1 at 0.3 eV, the lowest energy that is looked at, so no onset is given. A clear window, in which it stays under 1 just above the plasmon, is looked for only where the plasmon lies under 5 eV.", "At 633 nm, by axis, ε is −17 + 14i along a, −7.1 + 11i along b and −17 + 14i along c. Depending on the polarisation, it reflects 76% along a, 61% along b and 75% along c, a contrast of 15 points.", "The absorption of a small sphere of it in water has no strong, clear peak between 0.5 and 5 eV, but rises to 92 μm² per μm³ by 5 eV. The sphere's plasmon needs ε₁ near −3.5 and a small ε₂.", "From 3.41 eV to 3.49 eV, ε₁ is negative for one polarisation and positive for another. But to count as hyperbolic it has to be larger in size than ε₂ in both, and no such range is 0.05 eV wide. Within that stretch it comes nearest at 3.44 eV, where ε is −2.1 + 6.8i along a, 0.06 + 8.9i along b and −4.3 + 6.4i along c.", "The remaining notes are on the crystal's structure and ground state.", "The crystal's relaxation moved far from the starting structure."]}, "run_times": {"this_property": ["r²SCAN single point with independent-particle optics (18 atoms, 162 k-points, 260 bands, k·p interpolation between the k-points): 4.7 min on 16 vCPUs (Intel Xeon)."]}}